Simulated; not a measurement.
{"formula": "NiCu3", "space_group": "Pm-3m", "property": "Raman spectrum", "method": {"name": "harmonic modes at Γ, from force constants by perturbation theory in r²SCAN", "program": "The DFT code, with our own scripts for the modes and their symmetries", "known_error": "In our tests on 8 metals, half of 23 measured Raman lines were met within 2.1%, but three were 13 to 15% off."}, "notes": ["The k-points can move a metal's low modes far: in our tests a denser mesh raised one by half in one metal, and made a large imaginary one real in another."], "values": {"lines_allowed_by_symmetry": 0, "strongest_line_cm-1": null, "strongest_line_percent_of_area": null, "strongest_line_efficiency_1e-9_per_cm_per_sr": 0, "total_efficiency_1e-9_per_cm_per_sr": 0, "lines": [], "optical_modes_by_where_symmetry_allows_them": {"infrared": "2T1u", "neither Raman nor infrared": "T2u"}}, "structure": {"cell": {"a": 3.544}, "sites": [["Ni", "1a", 0, 0, 0], ["Cu", "3c", 0, 0.5, 0.5]], "relaxed_in": "r²SCAN", "starting_structure": "an ordered model of a disordered alloy, made by putting other elements into a structure from the Materials Project or the Crystallography Open Database and relaxing it with the learned potential PET-OMat"}, "ground_state": {"method": "r²SCAN", "program": "dft", "energy_above_hull_meV_per_atom": 32, "magnetic_order": "none"}, "notes_on_the_results": {"notes": ["There is no first-order Raman line. Weaker scattering by pairs of phonons isn't calculated.", "A separate calculation of its harmonic spectrum, by frozen waves, found no imaginary mode at its own wavevectors.", "The remaining notes are on the crystal's structure and ground state.", "Another structure of this formula, one built by analogy with a form of PdCu₃, in space group P4/mmm, lies 6 meV per atom below the crystal."]}, "run_times": {"this_property": ["r²SCAN DFPT Γ-point phonons with their ground state (4 atoms, 4,394 k-points): 3.2 min on 16 vCPUs (AMD EPYC)."]}}